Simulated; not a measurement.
{"formula": "Ba3Ta2S8", "space_group": "R-3m", "property": "orbital make-up of the electronic states", "method": {"name": "r²SCAN+rVV10, with Löwdin's projections of the states", "program": "our DFT code", "known_error": "In our tests on 61 crystals, our DFT code and VASP agreed within 0.05 eV on a centre and 1 point on a share nine times in ten, but another choice of orbitals often changes a share by 10 to 60% of itself, and typically moves a centre by 0.1 eV, or by 0.3 for an early metal's d and 0.7 for a metal's p."}, "notes": ["Our DFT code projects the states on free atoms' orbitals, made orthogonal by Löwdin's method, and our own script averages over energy, so counts and shares are approximate.", "A shell's centre is the mean energy of the middle 80% of its filled states, over all its element's atoms, and its marks are the means around their 10% and 90% points. Its count includes its share of the bonds, so a formally empty shell has one too.", "Energies are from the valence-band top, and states are counted down to −17 eV. A shell may have gaps between its marks, so its centre is a mean and needn't be a level. Weight in a distant band can pull a mark far out, and the centre too.", "The shares of the highest filled and the lowest empty state are means over any states that are degenerate with them. Those within 0.3 eV can differ, since a flatter band nearby can outweigh that state.", "The rest of the states lies in shells that aren't named, such as most elements' outer s, or in no orbital, as between the atoms. Most metals' empty p shells aren't projected on, so their neighbours' counts and shares take in part of that weight.", "The empty d shell of Ba is projected on for the shares, and not for the counts.", "The d shell of Ba is wide enough to take in part of the neighbours' states, so its weight in the filled states can be too high.", "These states are calculated without spin–orbit coupling, which would split Ba 5p and Ta 5d.", "The remaining notes are on the crystal's structure and ground state.", "The gap in r²SCAN+rVV10 is typically 20 to 30% too narrow, by our tests."], "structure": {"cell": {"a": 6.885, "c": 26.408}, "sites": [["Ba", "3a", 0, 0, 0], ["Ba", "6c", 0, 0, 0.2064], ["Ta", "6c", 0, 0, 0.4065], ["S", "6c", 0, 0, 0.321], ["S", "18h", 0.1572, 0.8428, 0.1043]], "relaxed_in": "r²SCAN+rVV10", "starting_structure": "a calculated one from the Alexandria database"}, "values": {"filled_shells": {"Ba 5p": {"electrons_per_atom": 6.0, "centre_eV": -12.35, "lower_mark_eV": -12.9, "upper_mark_eV": -11.4}, "Ta 5d": {"electrons_per_atom": 3.7, "centre_eV": null, "lower_mark_eV": null, "upper_mark_eV": -1.6}, "S 3p": {"electrons_per_atom": 4.9, "centre_eV": -1.91, "lower_mark_eV": -3.4, "upper_mark_eV": -0.5}}, "shares_within_0.3_eV_of_the_valence_band_top_percent": {"S 3p": 95, "Ba 5d": 2, "Ta 5d": 1, "the rest": 2}, "shares_within_0.3_eV_of_the_conduction_band_bottom_percent": {"Ta 5d": 58, "S 3p": 17, "Ba 5d": 14, "the rest": 11}, "shares_of_the_highest_filled_state_percent": {"S 3p": 99, "the rest": 1}, "shares_of_the_lowest_empty_state_percent": {"Ta 5d": 59, "Ba 5d": 17, "S 3p": 12, "the rest": 12}}, "ground_state": {"method": "r²SCAN+rVV10", "program": "our DFT code", "energy_above_hull_meV_per_atom": 29, "magnetic_order": "none"}, "notes_on_the_results": {"notes": ["Part of Ta 5d lies far down, among the s bands, which pull its lower mark down to −8.8 eV, and can pull its centre too, which comes out at −2.90 eV, so neither is given as a value.", "The highest energy at which Ba 5p holds most of the states is −12.04 eV, with no empty range between that and the next filled states.", "The remaining notes are on the crystal's structure and ground state.", "The crystal lies 29 meV per atom above another structure of this formula, a measured one (COD 1530515) in space group P2/m."]}, "run_times": {"this_property": ["Our DFT code, r²SCAN+rVV10 single point with density of states, 2 runs (13 atoms, 5×5×5 k-mesh, 10×10×10 k-mesh for the density of states): 27 to 30 s each on 16 vCPUs (AMD EPYC).", "Of these, the runs added for the analysis of the shells (methods run: r²SCAN+rVV10) used 8.0 vCPU-minutes.", "Of these, the runs added for the analysis of the band edges (methods run: r²SCAN+rVV10) used 7.2 vCPU-minutes.", "A calculation may also rest on runs that weren't added for it."]}}